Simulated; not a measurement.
{"formula": "BaCuSb", "space_group": "P6_3/mmc", "property": "optical response and colour of a metal", "method": {"name": "r²SCAN+rVV10", "program": "dft", "known_error": "In our tests on 21 metals, its reflectance near 633 nm missed the measured one by 4 percentage points in the median, but by 19 to 28 in copper, TiN and AuAl₂, and in an earlier test by 38 in VN."}, "notes": ["The spectrum is that of independent particles, without local fields or spin–orbit coupling. The free electrons' damping isn't calculated, but taken as 0.1 eV. The transitions between bands are smeared by 0.1 eV, and their lifetimes, which would smooth peaks and dips, are left out.", "A reflectance is a flat surface's at normal incidence, and the colour is that of its mirror reflection in daylight. They and ε are means over polarisations. The film is free-standing and has that mean ε, and the sunlight is AM1.5G. The sphere is far smaller than the wavelength, and a value for a range is a mean over photon energy. The dip is the lowest clear local minimum from 390 to 750 nm, and its place is only rough.", "r²SCAN+rVV10 puts the filled d bands of Cu too high, so any transitions from them begin too low, in a true metal by some tenths of an eV."], "caution": "Some of these results are doubtful; see the notes after them.", "values": {"unscreened_plasma_energy_of_free_electrons_eV": null, "polarisation_of_plasmon_and_onset": "none, as they are those of the mean ε", "lowest_plasmon_eV": null, "interband_onset_eV": null, "reflectance_percent": {"450 nm": 35, "550 nm": 47, "633 nm": 49, "650 nm": 49}, "permittivity_at_633_nm": {"ε1": 13, "ε2": 21}, "dip_in_reflectance": {"wavelength_nm": 410, "reflectance_percent": 33}, "interband_ε2": {"0.5 eV": 0.06, "0.75 eV": 0.04, "1 eV": 0.28, "1.25 eV": 2.4, "1.5 eV": 5.4, "2 eV": 21, "3 eV": 8.1, "5 eV": 8.2}, "colour_CIELAB": {"L*": 74, "a*": -2, "b*": 13, "C*": 13}, "sunlight_absorbed_by_an_opaque_piece_percent": 59, "daylight_through_a_10_nm_film_percent": 28, "width_of_hyperbolic_range_eV": 0.0, "absorption_of_a_small_sphere_in_water_um2_per_um3": {"400 to 700 nm": 15, "700 to 1350 nm": 0.96}, "mean_interband_ε2_from_800_to_2500_nm": 1.5}, "structure": {"cell": {"a": 4.571, "c": 9.52}, "sites": [["Ba", "2a", 0, 0, 0], ["Cu", "2c", "1/3", "2/3", 0.25], ["Sb", "2d", "1/3", "2/3", 0.75]], "relaxed_in": "r²SCAN+rVV10", "starting_structure": "a calculated one from the Materials Project"}, "ground_state": {"method": "r²SCAN+rVV10", "program": "dft", "energy_above_hull_meV_per_atom": 0, "magnetic_order": "none"}, "notes_on_the_results": {"notes": ["In this method it is a semimetal, whose few free carriers depend on how the Fermi level is smeared. Their plasma energy comes out about 0.8 eV (0.9 across c and 0.5 along c), which is too rough to count as a value, and the plasmon gets none either.", "Up to 8 eV, the mean ε₂ of the transitions between bands has local peaks of 21 at 2.0 eV, 11 at 3.6 eV and 8.6 at 5.1 eV. It is already over 1 at 0.3 eV, the lowest energy that is looked at, so no onset is given. But it falls under 1 higher up. Counting only energies below 5 eV, it stays there longest from 0.36 eV, and that stretch ends at 1.11 eV.", "At 633 nm, by axis, ε is 12 + 25i across c and 16 + 12i along c. Depending on the polarisation, it reflects 53% across c and 42% along c, a contrast of 11 points.", "The absorption of a small sphere of it in water has no strong, clear peak between 0.5 and 5 eV, but rises to 46 μm² per μm³ by 5 eV. The sphere's plasmon needs ε₁ near −3.5 and a small ε₂.", "From 4.08 eV to 4.76 eV, ε₁ is negative for one polarisation and positive for another, and that is the widest of several such stretches. But to count as hyperbolic it has to be larger in size than ε₂ in both, and no such range is 0.05 eV wide. Within that stretch it comes nearest at 4.32 eV, where ε is −1.0 + 8.2i across c and 3.5 + 4.8i along c.", "The remaining notes are on the crystal's structure and ground state.", "The ground state's bands, in r²SCAN+rVV10, touch or overlap only slightly, and that functional can close a real gap."]}, "run_times": {"this_property": ["r²SCAN+rVV10 single point with independent-particle optics (6 atoms, 500 k-points, 58 empty bands): 8.3 min on 4 vCPUs (AMD EPYC)."]}}